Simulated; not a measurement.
{"material": "amorphous Hf₀.₆Nb₀.₄O₂.₂ on SiGe₃", "family": "amorphous insulators on silicon, germanium and other cubic channels", "design": {"channel": "SiGe3", "host": "Hf", "guest": "Nb", "share": 0.4, "nitrogen": 0}, "what": "one cell of amorphous Hf₀.₆Nb₀.₄O₂.₂", "formula": "Hf18Nb12O66", "method": "Quenched from the melt with the learned potential PET-MAD, which also gave the vibrations, and relaxed with its cell in r²SCAN (our DFT code). The gap with vibrations is from one snapshot, so its difference from the gap at rest is noisy. A gap is at Γ. It passes over one filled level for every 20 anions, and up to as many empty ones that are spread over fewer than ten atoms. The optical permittivity is from r²SCAN in VASP.", "check_against_measurements": {"summary": "This method failed its check, against internal photoemission from one group on 12 channels and photoemission from seven groups on silicon. Between channels, a change in the insulator's conduction edge over the channel's valence edge was 0.68 eV off (root mean square), where 0.5 was allowed and predicting no change gives 0.70. A change of insulator was 0.69 eV off for electrons, against 0.64, and 0.87 for holes, against 0.92. Without silica, both were about twice as far off as predicting no change. Against internal photoemission, the conduction edges of insulators other than silica lay 0.5 eV too low on silicon, on average, and 0.5 eV too high on germanium. Barriers for holes were 0.7 eV too high on average, and Al₂O₃'s and HfO₂'s on silicon 0.9 to 2.3 eV too high. Nine of the alloy channels weren't compared, SiGe among them. The channel's gap, which the barrier for electrons subtracts, is unchecked, as are the density, the permittivity and the bonds.", "properties": {}}, "caveats": ["By our own rule, a cell is partly crystallised if its cations' strongest Bragg peak is over half a perfect crystal's. Glassy ones have 0.15 to 0.4 of it, and some lie between.", "The hybrid's gaps of these glasses can miss those of real films by about 2 eV either way. Silica's is 9.9 eV against a measured 8.9 (Afanas'ev and Stesmans, 2000)."], "quench_ps": 13.8, "partly_crystallised": false, "density_g_cm3": 6.495, "optical_permittivity_zz": 4.059, "gap_ev": {"r2scan": 3.925, "hse06": 5.009, "dielectric_dependent_pbe0": 5.744, "dielectric_dependent_pbe0_with_vibrations": 5.262}, "cations": {"Hf": {"anions_around": 6.111, "median_bond_angstrom": 2.089}, "Nb": {"anions_around": 5.5, "median_bond_angstrom": 1.966}}, "largest_force_left_ev_angstrom": 0.057, "structure_from_learned_potential": {"lattice_angstrom": [[11.092, 0.0, 0.0], [0.0, 11.092, 0.0], [0.0, 0.0, 11.092]], "sites_fractional": [["Hf", 0.2169, 0.7182, 0.9976], ["O", 0.5606, 0.4747, 0.9919], ["O", 0.9439, 0.4835, 0.4041], ["O", 0.4627, 0.1308, 0.4063], ["Hf", 0.9719, 0.8787, 0.6867], ["Nb", 0.644, 0.6901, 0.4958], ["Nb", 0.2492, 0.2185, 0.9689], ["Hf", 0.0028, 0.3724, 0.7533], ["O", 0.8602, 0.8775, 0.8296], ["O", 0.6752, 0.1018, 0.8238], ["O", 0.8868, 0.6956, 0.028], ["Nb", 0.4637, 0.1803, 0.6082], ["O", 0.7777, 0.6632, 0.3915], ["O", 0.9089, 0.475, 0.6509], ["O", 0.6767, 0.0712, 0.3121], ["Nb", 0.6338, 0.4124, 0.1309], ["Nb", 0.0549, 0.0963, 0.2222], ["O", 0.2938, 0.3045, 0.2172], ["Hf", 0.9063, 0.6036, 0.5309], ["O", 0.0432, 0.2199, 0.3674], ["O", 0.1375, 0.173, 0.0894], ["O", 0.255, 0.589, 0.2897], ["O", 0.4545, 0.9014, 0.8626], ["O", 0.9008, 0.1746, 0.1903], ["O", 0.0931, 0.9965, 0.5763], ["Hf", 0.3941, 0.4776, 0.9235], ["O", 0.5122, 0.7548, 0.3592], ["O", 0.695, 0.8678, 0.4451], ["Nb", 0.1994, 0.6396, 0.6923], ["Hf", 0.1577, 0.1173, 0.7244], ["Hf", 0.9303, 0.8702, 0.006], ["O", 0.2885, 0.6339, 0.8516], ["O", 0.9288, 0.7995, 0.5246], ["O", 0.4806, 0.2053, 0.7656], ["Hf", 0.8572, 0.8434, 0.3534], ["Hf", 0.5487, 0.1664, 0.9384], ["O", 0.4125, 0.2972, 0.9533], ["Hf", 0.645, 0.2346, 0.3838], ["O", 0.3893, 0.9053, 0.4932], ["O", 0.811, 0.9006, 0.1774], ["Hf", 0.2386, 0.9888, 0.4635], ["O", 0.1087, 0.6072, 0.0846], ["O", 0.8201, 0.2335, 0.4494], ["O", 0.0933, 0.8282, 0.9499], ["O", 0.2825, 0.819, 0.6859], ["O", 0.0377, 0.9547, 0.1453], ["Nb", 0.1318, 0.6851, 0.364], ["O", 0.548, 0.7647, 0.1004], ["O", 0.278, 0.0904, 0.8648], ["O", 0.228, 0.4025, 0.9891], ["O", 0.3899, 0.1126, 0.0701], ["O", 0.9877, 0.7203, 0.2902], ["Nb", 0.8379, 0.0816, 0.8143], ["O", 0.1406, 0.2618, 0.8382], ["Nb", 0.4389, 0.8805, 0.6903], ["Hf", 0.4622, 0.9098, 0.0534], ["O", 0.7877, 0.4815, 0.1045], ["O", 0.0261, 0.4209, 0.1771], ["O", 0.8846, 0.2393, 0.8106], ["O", 0.5325, 0.0191, 0.6139], ["O", 0.9578, 0.0, 0.3695], ["O", 0.3255, 0.5961, 0.5729], ["O", 0.6077, 0.0209, 0.0386], ["O", 0.8574, 0.0338, 0.6399], ["O", 0.0317, 0.0201, 0.7988], ["Nb", 0.4375, 0.474, 0.59], ["O", 0.747, 0.6562, 0.6181], ["Hf", 0.4479, 0.6717, 0.2106], ["Hf", 0.2085, 0.4572, 0.16], ["Hf", 0.5357, 0.9438, 0.3923], ["O", 0.2991, 0.1004, 0.6036], ["Hf", 0.7529, 0.0684, 0.1405], ["O", 0.5615, 0.5362, 0.4896], ["O", 0.3474, 0.5716, 0.0782], ["O", 0.463, 0.4783, 0.7529], ["Nb", 0.9407, 0.5405, 0.0532], ["O", 0.7323, 0.354, 0.2803], ["O", 0.8573, 0.0446, 0.9874], ["Nb", 0.3894, 0.1639, 0.2408], ["O", 0.5435, 0.5204, 0.2257], ["O", 0.5267, 0.2691, 0.2342], ["O", 0.1923, 0.8335, 0.3804], ["O", 0.2305, 0.0817, 0.3071], ["O", 0.1012, 0.6282, 0.5184], ["O", 0.5883, 0.2828, 0.5474], ["Hf", 0.9515, 0.128, 0.5076], ["O", 0.5352, 0.7617, 0.6349], ["O", 0.3608, 0.3303, 0.5596], ["Hf", 0.9151, 0.3411, 0.3116], ["O", 0.9644, 0.4688, 0.9109], ["O", 0.3185, 0.8071, 0.1127], ["O", 0.153, 0.485, 0.7212], ["O", 0.4569, 0.9783, 0.2338], ["O", 0.0462, 0.2326, 0.6271], ["O", 0.6643, 0.2496, 0.0472], ["O", 0.0552, 0.7199, 0.724]]}, "structure_after_r2scan": {"lattice_angstrom": [[11.306, -0.01, -0.023], [-0.01, 11.052, 0.161], [-0.023, 0.161, 11.018]], "sites_fractional": [["Hf", 0.2175, 0.7204, 0.0055], ["O", 0.5526, 0.4755, 0.9898], ["O", 0.9412, 0.4861, 0.3932], ["O", 0.4675, 0.129, 0.4052], ["Hf", 0.9662, 0.8808, 0.6892], ["Nb", 0.6415, 0.686, 0.4952], ["Nb", 0.2539, 0.2159, 0.9686], ["Hf", 0.0153, 0.3731, 0.751], ["O", 0.8604, 0.88, 0.834], ["O", 0.6822, 0.12, 0.824], ["O", 0.8929, 0.6975, 0.0311], ["Nb", 0.4629, 0.1794, 0.6048], ["O", 0.7711, 0.6649, 0.3876], ["O", 0.9163, 0.4668, 0.6439], ["O", 0.6773, 0.0695, 0.3091], ["Nb", 0.6386, 0.417, 0.1247], ["Nb", 0.0569, 0.098, 0.2254], ["O", 0.2947, 0.2995, 0.2187], ["Hf", 0.8988, 0.5983, 0.5249], ["O", 0.0426, 0.2252, 0.3644], ["O", 0.1413, 0.1743, 0.0921], ["O", 0.2349, 0.5681, 0.3003], ["O", 0.4548, 0.9011, 0.8586], ["O", 0.9023, 0.1735, 0.1891], ["O", 0.0917, 0.9923, 0.5806], ["Hf", 0.3859, 0.4814, 0.9255], ["O", 0.5132, 0.7543, 0.3548], ["O", 0.6921, 0.8651, 0.4485], ["Nb", 0.1975, 0.6494, 0.6947], ["Hf", 0.1599, 0.1114, 0.727], ["Hf", 0.9333, 0.8732, 0.0094], ["O", 0.2843, 0.6424, 0.8576], ["O", 0.9138, 0.7959, 0.536], ["O", 0.4771, 0.2007, 0.7636], ["Hf", 0.8545, 0.8469, 0.3581], ["Hf", 0.5536, 0.1754, 0.9362], ["O", 0.41, 0.2989, 0.9455], ["Hf", 0.647, 0.2313, 0.3809], ["O", 0.3945, 0.9047, 0.4915], ["O", 0.8112, 0.9026, 0.1801], ["Hf", 0.2376, 0.9751, 0.4705], ["O", 0.108, 0.6055, 0.087], ["O", 0.8216, 0.2301, 0.4441], ["O", 0.0961, 0.833, 0.9629], ["O", 0.2848, 0.8206, 0.6769], ["O", 0.0354, 0.9577, 0.1512], ["Nb", 0.1274, 0.6751, 0.3729], ["O", 0.5534, 0.7712, 0.0951], ["O", 0.2714, 0.0806, 0.8729], ["O", 0.2273, 0.4024, 0.9898], ["O", 0.3915, 0.1146, 0.068], ["O", 0.9853, 0.725, 0.3054], ["Nb", 0.8412, 0.0888, 0.814], ["O", 0.1534, 0.262, 0.8319], ["Nb", 0.4427, 0.8787, 0.6852], ["Hf", 0.4627, 0.9153, 0.0469], ["O", 0.7908, 0.4797, 0.0926], ["O", 0.0221, 0.4144, 0.1686], ["O", 0.8974, 0.2426, 0.8153], ["O", 0.5336, 0.0162, 0.6164], ["O", 0.9586, 0.0004, 0.3752], ["O", 0.309, 0.6053, 0.5604], ["O", 0.6074, 0.0261, 0.0363], ["O", 0.8593, 0.0403, 0.6409], ["O", 0.0293, 0.0219, 0.8031], ["Nb", 0.4194, 0.4837, 0.5857], ["O", 0.7398, 0.6328, 0.6147], ["Hf", 0.4578, 0.6736, 0.2035], ["Hf", 0.2029, 0.4502, 0.1625], ["Hf", 0.5368, 0.9411, 0.3895], ["O", 0.301, 0.0915, 0.6058], ["Hf", 0.7543, 0.071, 0.1378], ["O", 0.5471, 0.5369, 0.4904], ["O", 0.3441, 0.569, 0.0873], ["O", 0.4443, 0.4869, 0.7496], ["Nb", 0.9443, 0.5398, 0.0463], ["O", 0.7307, 0.3548, 0.2771], ["O", 0.8571, 0.0465, 0.9881], ["Nb", 0.3928, 0.1619, 0.2417], ["O", 0.555, 0.5244, 0.2228], ["O", 0.5261, 0.2682, 0.2288], ["O", 0.1988, 0.8197, 0.3875], ["O", 0.2291, 0.0749, 0.3156], ["O", 0.0862, 0.6305, 0.5312], ["O", 0.5942, 0.2693, 0.5469], ["Hf", 0.9562, 0.132, 0.5073], ["O", 0.5368, 0.7577, 0.6337], ["O", 0.3649, 0.3303, 0.554], ["Hf", 0.9111, 0.3413, 0.3046], ["O", 0.9711, 0.4763, 0.9018], ["O", 0.3277, 0.806, 0.1142], ["O", 0.1599, 0.4901, 0.7258], ["O", 0.4589, 0.9805, 0.2313], ["O", 0.0526, 0.2319, 0.6259], ["O", 0.6683, 0.2546, 0.0453], ["O", 0.0631, 0.7322, 0.7366]]}, "run_times": ["r²SCAN and HSE06 on the channel's crystal in our DFT code (8 atoms): 227 s on 16 vCPUs (AMD EPYC).", "melt, quench and vibrations of the glass with PET-MAD, 6 runs (96 atoms): 1,964 to 2,461 s each on 4 vCPUs (AMD EPYC).", "r²SCAN relaxation of the glass in our DFT code, 6 runs (96 atoms): 124 to 821 s each on 16 vCPUs (AMD EPYC).", "levels of the glass in our DFT code, once with HSE06 and twice with dielectric-dependent PBE0, 6 runs (96 atoms): 454 to 756 s each on 16 vCPUs (AMD EPYC, Intel Xeon).", "melt and quench of the insulator on the channel with PET-MAD, 10 runs (216 atoms): 1,114 to 1,412 s each on 16 vCPUs (AMD EPYC).", "r²SCAN relaxation of the stack in our DFT code, 10 runs (216 atoms): 258 to 770 s each on 16 vCPUs (AMD EPYC, Intel Xeon)."]}